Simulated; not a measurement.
{"material": "amorphous Al₀.₅Si₀.₅O₁.₂₇N₀.₃₂ on GaN", "family": "amorphous insulators on GaN and silicon carbide", "design": {"channel": "GaN", "host": "Al", "guest": "Si", "share": 0.5, "nitrogen": 0.2}, "what": "one cell of amorphous Al₀.₅Si₀.₅O₁.₂₇N₀.₃₂", "formula": "Al24N16O60Si24", "method": "Quenched from the melt with the learned potential PET-MAD, which also gave the vibrations, and relaxed with its cell in r²SCAN (our DFT code). The gap with vibrations is from one snapshot, so its difference from the gap at rest is noisy. A gap is at Γ. It passes over one filled level for every 20 anions, and up to as many empty ones that are spread over fewer than ten atoms. The optical permittivity is from r²SCAN in VASP.", "check_against_measurements": {"summary": "Barriers for holes were compared with 18 photoemission values from three groups, mostly of simple oxides on GaN. A change of insulator within one group's values was 0.63 eV off, against 1.03 eV for predicting no change, but among the metal oxides alone it was hardly better than predicting no change. Barriers for electrons failed the same check (1.6 eV off, no better than no change), and oxynitrides, the interface's own dipole and the other properties are unchecked.", "properties": {"barrier for holes": {"bar": "missed, with an error in a change of 0.63 eV, where 0.5 was allowed and predicting no change gives 1.03", "least_change_taken_as_resolved": "0.65 eV"}}, "failed": {"barrier for electrons": "an error in a change of 1.63 eV, against a bar of 0.50 and 1.60 for predicting no change"}}, "known_limit": "Against 12 measured cases on GaN and SiC, ten of this method's conduction edges were within about 0.8 eV, as often high as low. MgO's was about 3 eV too low, and that of an oxide of Al and Ti 1.5 eV too high. So a change in the barrier for electrons between insulators was no better than predicting none.", "caveats": ["By our own rule, a cell is partly crystallised if its cations' strongest Bragg peak is over half a perfect crystal's. Glassy ones have 0.15 to 0.4 of it, and some lie between.", "The hybrid's gaps of these glasses can miss those of real films by about 2 eV either way. Silica's is 9.9 eV against a measured 8.9 (Afanas'ev and Stesmans, 2000), and MgO's barriers on GaN are 2.3 eV for holes and 0.1 for electrons, against a measured 1.2 and 2.8 (Supardan and colleagues, 2019)."], "quench_ps": 13.8, "partly_crystallised": false, "density_g_cm3": 2.579, "optical_permittivity_zz": 2.64, "gap_ev": {"r2scan": 3.956, "hse06": 4.904, "dielectric_dependent_pbe0": 6.891, "dielectric_dependent_pbe0_with_vibrations": 6.93}, "cations": {"Al": {"anions_around": 4.292, "median_bond_angstrom": 1.829}, "Si": {"anions_around": 4.083, "median_bond_angstrom": 1.668}}, "largest_force_left_ev_angstrom": 0.012, "structure_from_learned_potential": {"lattice_angstrom": [[11.744, 0.0, 0.0], [0.0, 11.744, 0.0], [0.0, 0.0, 11.744]], "sites_fractional": [["O", 0.2347, 0.9469, 0.3447], ["Si", 0.9108, 0.3606, 0.4015], ["N", 0.0158, 0.9552, 0.1222], ["Si", 0.5235, 0.6574, 0.6381], ["Si", 0.2258, 0.1815, 0.6011], ["Al", 0.7567, 0.1446, 0.6151], ["Al", 0.8939, 0.5631, 0.3188], ["O", 0.8003, 0.5344, 0.0113], ["O", 0.4589, 0.5163, 0.3227], ["O", 0.6255, 0.6894, 0.5467], ["Si", 0.4976, 0.3969, 0.6289], ["Al", 0.6334, 0.2818, 0.8092], ["Si", 0.8616, 0.301, 0.2003], ["Si", 0.7298, 0.5967, 0.1098], ["O", 0.7424, 0.0195, 0.7016], ["O", 0.3532, 0.107, 0.2286], ["Al", 0.2749, 0.546, 0.5546], ["O", 0.5707, 0.3051, 0.3], ["Al", 0.0402, 0.1398, 0.4827], ["O", 0.2024, 0.7099, 0.5105], ["O", 0.4239, 0.6286, 0.127], ["Al", 0.9597, 0.0682, 0.2058], ["Al", 0.647, 0.0173, 0.8268], ["O", 0.5007, 0.2673, 0.0997], ["Al", 0.4307, 0.1482, 0.7647], ["Si", 0.3568, 0.7355, 0.0669], ["Al", 0.3348, 0.7786, 0.5197], ["Si", 0.7851, 0.4028, 0.9793], ["O", 0.4207, 0.7888, 0.9602], ["O", 0.0116, 0.6786, 0.3833], ["O", 0.5679, 0.3676, 0.5047], ["O", 0.954, 0.1662, 0.7897], ["Al", 0.089, 0.6974, 0.998], ["N", 0.5127, 0.7746, 0.72], ["O", 0.0385, 0.5775, 0.9259], ["O", 0.5376, 0.5235, 0.6778], ["O", 0.8094, 0.5974, 0.6293], ["Al", 0.8615, 0.9507, 0.6238], ["N", 0.2033, 0.1672, 0.4555], ["N", 0.8172, 0.245, 0.3354], ["N", 0.9718, 0.3964, 0.6773], ["O", 0.464, 0.049, 0.0351], ["Al", 0.3564, 0.9998, 0.1173], ["Al", 0.8778, 0.4743, 0.5875], ["Si", 0.1498, 0.6517, 0.3958], ["Si", 0.5116, 0.5933, 0.2258], ["O", 0.3503, 0.8946, 0.6037], ["Si", 0.6901, 0.8322, 0.038], ["O", 0.003, 0.7189, 0.1207], ["O", 0.3277, 0.1675, 0.8731], ["O", 0.3795, 0.428, 0.5484], ["O", 0.2063, 0.722, 0.2905], ["O", 0.648, 0.1195, 0.135], ["O", 0.684, 0.3923, 0.8906], ["O", 0.1973, 0.5215, 0.4168], ["Si", 0.0351, 0.0656, 0.7526], ["O", 0.1904, 0.3062, 0.644], ["Si", 0.7628, 0.6934, 0.5451], ["Al", 0.0981, 0.9417, 0.992], ["Si", 0.1138, 0.4079, 0.7026], ["O", 0.2307, 0.6964, 0.0465], ["N", 0.6134, 0.1567, 0.8984], ["O", 0.8178, 0.8551, 0.0845], ["O", 0.0797, 0.821, 0.9201], ["O", 0.1077, 0.1044, 0.6351], ["O", 0.56, 0.9442, 0.5514], ["Al", 0.6752, 0.0031, 0.2157], ["O", 0.9068, 0.375, 0.9077], ["O", 0.9063, 0.8398, 0.2902], ["O", 0.8071, 0.0317, 0.2757], ["N", 0.9619, 0.2115, 0.1457], ["O", 0.1221, 0.3854, 0.8411], ["O", 0.7573, 0.259, 0.716], ["Si", 0.8371, 0.1084, 0.3925], ["O", 0.3965, 0.8056, 0.3827], ["N", 0.4952, 0.9944, 0.7706], ["O", 0.8096, 0.6254, 0.2121], ["Si", 0.4771, 0.9056, 0.658], ["Al", 0.898, 0.2986, 0.7685], ["O", 0.7979, 0.3634, 0.5024], ["O", 0.9739, 0.9505, 0.7185], ["Al", 0.6784, 0.2882, 0.425], ["O", 0.443, 0.1014, 0.4286], ["O", 0.9445, 0.4933, 0.4545], ["N", 0.7581, 0.3303, 0.1023], ["O", 0.34, 0.1322, 0.6466], ["O", 0.2385, 0.0077, 0.0237], ["Al", 0.434, 0.2344, 0.2418], ["Al", 0.5169, 0.8359, 0.2658], ["O", 0.5742, 0.7015, 0.2769], ["Si", 0.2223, 0.1225, 0.9396], ["Al", 0.5126, 0.8451, 0.8623], ["Al", 0.3044, 0.0758, 0.376], ["Al", 0.1864, 0.3041, 0.3709], ["O", 0.398, 0.6492, 0.5677], ["N", 0.506, 0.2894, 0.721], ["N", 0.9122, 0.4191, 0.2668], ["Si", 0.5601, 0.1447, 0.0308], ["Al", 0.6174, 0.3519, 0.1595], ["O", 0.5836, 0.964, 0.3334], ["N", 0.6532, 0.8903, 0.9157], ["Si", 0.0871, 0.2785, 0.1172], ["N", 0.6743, 0.1343, 0.4734], ["N", 0.8859, 0.0931, 0.5345], ["O", 0.1627, 0.2934, 0.2287], ["O", 0.1217, 0.0503, 0.8649], ["O", 0.3486, 0.3125, 0.3415], ["Al", 0.45, 0.4004, 0.4092], ["Si", 0.9001, 0.7718, 0.4066], ["O", 0.9843, 0.0823, 0.3539], ["O", 0.0648, 0.4027, 0.0614], ["O", 0.1798, 0.521, 0.6626], ["Si", 0.2887, 0.8322, 0.2942], ["O", 0.8064, 0.663, 0.4117], ["O", 0.0307, 0.2917, 0.4375], ["Si", 0.5625, 0.04, 0.4536], ["Si", 0.9397, 0.8345, 0.1504], ["Si", 0.0394, 0.4446, 0.934], ["O", 0.6618, 0.6967, 0.0462], ["N", 0.3701, 0.8509, 0.1738], ["O", 0.6149, 0.5107, 0.1595], ["O", 0.6156, 0.8834, 0.1492], ["O", 0.1609, 0.211, 0.0213], ["N", 0.8446, 0.8215, 0.5334]]}, "structure_after_r2scan": {"lattice_angstrom": [[11.564, -0.053, 0.2], [-0.053, 11.875, -0.013], [0.2, -0.013, 11.754]], "sites_fractional": [["O", 0.224, 0.9441, 0.3495], ["Si", 0.9186, 0.3611, 0.4026], ["N", 0.0119, 0.9574, 0.1169], ["Si", 0.5122, 0.6609, 0.6387], ["Si", 0.2297, 0.1808, 0.5978], ["Al", 0.7583, 0.1425, 0.6148], ["Al", 0.8958, 0.5609, 0.3216], ["O", 0.8033, 0.5322, 0.0112], ["O", 0.457, 0.5137, 0.3245], ["O", 0.6206, 0.6879, 0.5488], ["Si", 0.499, 0.3991, 0.6317], ["Al", 0.6352, 0.2803, 0.8127], ["Si", 0.8661, 0.3033, 0.2021], ["Si", 0.7332, 0.5962, 0.111], ["O", 0.7401, 0.0182, 0.6989], ["O", 0.3431, 0.1026, 0.2264], ["Al", 0.2806, 0.5383, 0.5557], ["O", 0.5766, 0.3091, 0.3093], ["Al", 0.0425, 0.1378, 0.4803], ["O", 0.1807, 0.7426, 0.5079], ["O", 0.4166, 0.6301, 0.1315], ["Al", 0.9637, 0.0738, 0.2024], ["Al", 0.6453, 0.018, 0.8275], ["O", 0.5098, 0.2558, 0.1149], ["Al", 0.432, 0.1499, 0.756], ["Si", 0.3501, 0.7355, 0.0713], ["Al", 0.3218, 0.7862, 0.525], ["Si", 0.7874, 0.401, 0.9834], ["O", 0.4201, 0.7843, 0.9625], ["O", 0.0066, 0.6794, 0.3789], ["O", 0.5751, 0.3715, 0.5086], ["O", 0.9543, 0.1672, 0.7913], ["Al", 0.0833, 0.6985, 0.992], ["N", 0.5036, 0.7796, 0.7173], ["O", 0.0415, 0.5741, 0.9246], ["O", 0.5251, 0.5287, 0.6799], ["O", 0.8053, 0.5936, 0.6304], ["Al", 0.8621, 0.9485, 0.6228], ["N", 0.2062, 0.1604, 0.4546], ["N", 0.8239, 0.2472, 0.3383], ["N", 0.973, 0.3974, 0.6804], ["O", 0.4624, 0.0519, 0.0323], ["Al", 0.3531, 0.9986, 0.1148], ["Al", 0.8803, 0.4732, 0.5901], ["Si", 0.1465, 0.6627, 0.4035], ["Si", 0.5061, 0.5941, 0.2267], ["O", 0.3421, 0.9003, 0.6086], ["Si", 0.6779, 0.8342, 0.0359], ["O", 0.9765, 0.7282, 0.1015], ["O", 0.3234, 0.1656, 0.8605], ["O", 0.3832, 0.4255, 0.5482], ["O", 0.2039, 0.7207, 0.2893], ["O", 0.6563, 0.1024, 0.1317], ["O", 0.6876, 0.3886, 0.8946], ["O", 0.2016, 0.5405, 0.4278], ["Si", 0.0343, 0.0655, 0.7547], ["O", 0.1926, 0.3053, 0.6383], ["Si", 0.76, 0.6899, 0.5493], ["Al", 0.0988, 0.938, 0.9864], ["Si", 0.1164, 0.4061, 0.7023], ["O", 0.2215, 0.6975, 0.0508], ["N", 0.6219, 0.1556, 0.9016], ["O", 0.7947, 0.8812, 0.1068], ["O", 0.0865, 0.8194, 0.9119], ["O", 0.113, 0.1027, 0.6389], ["O", 0.55, 0.9514, 0.5457], ["Al", 0.6934, 0.9824, 0.2024], ["O", 0.912, 0.3714, 0.9123], ["O", 0.8998, 0.8396, 0.2911], ["O", 0.8129, 0.0367, 0.2745], ["N", 0.9662, 0.2149, 0.1424], ["O", 0.1275, 0.3818, 0.8394], ["O", 0.7598, 0.256, 0.7152], ["Si", 0.8394, 0.1104, 0.3914], ["O", 0.3908, 0.8124, 0.3849], ["N", 0.4932, 0.9971, 0.7705], ["O", 0.808, 0.6173, 0.2169], ["Si", 0.4708, 0.9107, 0.6578], ["Al", 0.8986, 0.2976, 0.7712], ["O", 0.8043, 0.3608, 0.5071], ["O", 0.9707, 0.9524, 0.7204], ["Al", 0.6856, 0.2894, 0.4293], ["O", 0.4555, 0.1044, 0.3979], ["O", 0.9493, 0.4937, 0.4556], ["N", 0.7598, 0.3319, 0.1083], ["O", 0.3516, 0.1388, 0.6318], ["O", 0.2388, 0.0051, 0.0181], ["Al", 0.4452, 0.2134, 0.2608], ["Al", 0.5119, 0.8352, 0.2679], ["O", 0.569, 0.7019, 0.2763], ["Si", 0.2225, 0.1196, 0.9376], ["Al", 0.5076, 0.8461, 0.8598], ["Al", 0.3026, 0.067, 0.3727], ["Al", 0.1931, 0.2916, 0.367], ["O", 0.3859, 0.6551, 0.568], ["N", 0.5092, 0.2924, 0.7238], ["N", 0.9196, 0.4197, 0.2681], ["Si", 0.5676, 0.1398, 0.0357], ["Al", 0.616, 0.3554, 0.1656], ["O", 0.5994, 0.9529, 0.3318], ["N", 0.6517, 0.8877, 0.9106], ["Si", 0.0945, 0.2814, 0.1162], ["N", 0.6795, 0.1335, 0.4717], ["N", 0.8894, 0.0888, 0.5317], ["O", 0.1687, 0.2967, 0.2267], ["O", 0.1169, 0.0501, 0.8678], ["O", 0.354, 0.306, 0.3468], ["Al", 0.4588, 0.396, 0.4077], ["Si", 0.895, 0.7695, 0.4059], ["O", 0.992, 0.0879, 0.3485], ["O", 0.0749, 0.404, 0.06], ["O", 0.184, 0.5199, 0.6667], ["Si", 0.2817, 0.8328, 0.2967], ["O", 0.8016, 0.6598, 0.4144], ["O", 0.0386, 0.2914, 0.438], ["Si", 0.5707, 0.0381, 0.4429], ["Si", 0.929, 0.8436, 0.15], ["Si", 0.0448, 0.4426, 0.9342], ["O", 0.6747, 0.699, 0.0468], ["N", 0.3617, 0.8517, 0.1739], ["O", 0.6111, 0.5133, 0.1564], ["O", 0.5925, 0.8817, 0.141], ["O", 0.1696, 0.2103, 0.0223], ["N", 0.8424, 0.8179, 0.5355]]}, "run_times": ["r²SCAN and HSE06 on the channel's crystal in our DFT code (4 atoms): 11 s on 16 vCPUs (Intel Xeon).", "melt, quench and vibrations of the glass with PET-MAD, 6 runs (124 atoms): 2,225 to 3,241 s each on 4 vCPUs (AMD EPYC).", "r²SCAN relaxation of the glass in our DFT code, 6 runs (124 atoms): 115 to 308 s each on 16 vCPUs (AMD EPYC, Intel Xeon).", "levels of the glass in our DFT code, once with HSE06 and twice with dielectric-dependent PBE0, 6 runs (124 atoms): 202 to 381 s each on 16 vCPUs (AMD EPYC, Intel Xeon).", "melt and quench of the insulator on the channel with PET-MAD, 10 runs (306 atoms): 886 to 4,164 s each on 16 vCPUs (AMD EPYC, Intel Xeon).", "r²SCAN relaxation of the stack in our DFT code, 10 runs (396 atoms): 277 to 1,438 s each on 16 vCPUs (AMD EPYC, Intel Xeon)."]}